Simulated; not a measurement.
{"formula": "Rb3KZn2Pb2", "space_group": "Pm", "property": "refractive index and optical absorption", "method": {"name": "r²SCAN by independent particles, moved to HSE06's gap, without excitons, local fields, phonons or spin–orbit coupling", "program": "dft", "known_error": "In our tests on 54 crystals with direct gaps over 1.2 eV, it missed the refractive index measured below the gap by 3% on average, while Abbe numbers were about a quarter too high, and absorption near the edge was often only half the measured."}, "notes": ["If p, d or f levels of Pb form a band edge, spin–orbit coupling mixes them, which can brighten a weak or forbidden transition, though not one that parity forbids, and can shrink the spread between polarisations.", "The remaining notes are on the crystal's structure and ground state.", "Without spin–orbit coupling, the gap in r²SCAN of a compound of Pb, Bi or Po can be far wider than the real one, as it is in PbTe and Bi₂Te₃."], "caution": "Some of these results are doubtful; see the notes after them.", "values": {"refractive_index_at_long_wavelengths": 3.4, "electronic_permittivity": 11.6, "refractive_index_at_589_nm": 4.14, "refractive_index_at_589_nm_by_polarisation": {"at 35° from a": 2.4, "along b": 4.59, "at 52° from c": 4.95}, "birefringence_at_long_wavelengths": 0.711, "birefringence_at_589_nm": 2.552, "abbe_number": null, "onset_of_direct_absorption_at_1_per_μm_eV": 0.83, "onset_above_band_gap_eV": 0.36, "onset_of_direct_absorption_at_10_per_μm_eV": 1.48, "direct_absorption_at_589_nm_per_μm": 68, "efficiency_of_an_ideal_solar_cell_0.5_μm_thick_by_direct_absorption_percent": 10.7}, "structure": {"cell": {"a": 6.908, "b": 6.698, "c": 7.187, "beta": 107.81}, "sites": [["Rb", "1a", 0, 0, 0], ["Rb", "1a", 0.3453, 0, 0.6719], ["Rb", "1b", 0.0468, 0.5, 0.3447], ["K", "1b", 0.7084, 0.5, 0.6767], ["Zn", "2c", 0.5226, 0.2491, 0.1782], ["Pb", "1a", 0.7678, 0, 0.4292], ["Pb", "1b", 0.2893, 0.5, 0.919]], "relaxed_in": "r²SCAN", "starting_structure": "a calculated one from the Open Quantum Materials Database"}, "ground_state": {"method": "r²SCAN", "program": "dft", "energy_above_hull_meV_per_atom": 9, "magnetic_order": "none"}, "notes_on_the_results": {"notes": ["Every transition is moved up by 0.01 eV, which makes the least direct gap 0.67 eV, as in HSE06. The band gap in HSE06 is 0.47 eV, and without phonons nothing is absorbed between the two.", "The transition across r²SCAN's least direct gap, at Γ, is weak: its Kane energy 2|p|²/m is 0.04 eV, as a mean over polarisations. The first transition at that point whose mean Kane energy is 1 eV or more lies 0.47 eV higher.", "Some polarisation reaches 1 per μm at 0.72 eV, and at 1.14 eV all of them do, a spread of 0.42 eV. The first polarisation lies at 25° from c and the last along b, 90° apart.", "Up to 8 eV, the mean ε₂, smoothed by 0.1 eV, has peaks of 25 at 2.1 eV and 5.1 at 4.9 eV.", "Light of 589 nm lies above the direct gap, so the index there is the real part of a complex one, which we haven't tested and which can change fast with the wavelength. The mean index doesn't rise from 656 nm to 486, where it is 4.49 and 1.80, so it has no Abbe number.", "Sunlight (AM1.5G) offers 66.8 mA/cm² above the band gap of 0.47 eV, of which a film 500 nm thick on a mirror, with no reflection at its front, absorbs 55.1 by direct transitions. With only the radiative loss of a perfect absorber with that gap, a film's efficiency would be 10.7%.", "Spin–orbit coupling, which is left out, widens the least direct gap by 0.10 eV, and may move the onsets by as much.", "The onsets share the error of HSE06's gap. In our tests on 27 semiconductors to which it gave under 1 eV, HSE06 missed the measured gap by 0.2 eV on average."]}, "run_times": {"this_property": ["HSE06 single point with band energies (8 atoms, 48 k-points, bands at 7 k-points): 37 s on 16 vCPUs (Intel Xeon).", "r²SCAN single point with independent-particle optics (8 atoms, 120 k-points, 60-point k-mesh for the optics, 98 bands, k·p interpolation between the k-points): 84 s on 4 vCPUs (Intel Xeon).", "r²SCAN single point with independent-particle optics (8 atoms, 120 k-points, 1 k-point for the optics, 15 empty bands): 47 s on 4 vCPUs (Intel Xeon).", "Together these used 19 vCPU-minutes."]}}